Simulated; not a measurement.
{"formula": "Zn3WN4", "space_group": "Pmn2_1", "property": "point defect", "of": {"defect": "Li on Zn's site", "site": ["Zn", "2a", 0, 0.1676, 0]}, "method": {"name": "HSE06 supercell at one k-point, with the atoms held where r²SCAN left them after a search in PBEsol, and corrected for its size", "program": "VASP 6.6.1, with our DFT code for the band gap and the permittivities, and pydefect 0.10.1 for the correction", "known_error": "Only two deep acceptors' levels were checked, which were 0.06 and 0.13 eV deeper than measured."}, "notes": ["Charges from +1 to −1 were calculated, in a supercell of 64 atoms whose images lie 10.1 Å apart. There, at one mean-value k-point, away from Γ, VASP relaxed nine defect structures with PBEsol, and then, with r²SCAN, the best at each charge that the defect held. A relaxation stops, often at its first step in the second functional, once it is predicted to gain under 4 meV more in the first or 8 meV in the second, and that gain is counted. One that runs out of steps may have up to 50 meV left. The size correction (after Kumagai and Oba) uses a static permittivity of 11.4 to 13.6 by axis. Of two sites it is on the one that is lowest at a charge of −1, by 0.02 eV in PBEsol. Its other charges were started only there, and on another site its levels may differ.", "Only the nearest neighbours are listed, so longer bonds may be left out.", "The remaining notes are on the crystal's structure and ground state.", "The gap in r²SCAN is typically 20 to 30% too narrow, by our tests."], "caution": "Some of these results are doubtful; see the notes after them.", "values": {"host_band_gap_eV": 3.84, "stable_charges": [0, -1], "transition_levels": [{"charges": "0/-1", "above_valence_band_eV": 0.12, "below_conduction_band_eV": 3.72, "kind": "shallow acceptor"}]}, "structure": {"cell": {"a": 6.514, "b": 5.634, "c": 5.309}, "sites": [["Zn", "2a", 0, 0.1676, 0], ["Zn", "4b", 0.2487, 0.3324, 0.4993], ["W", "2a", 0, 0.83, 0.5], ["N", "2a", 0, 0.1433, 0.6163], ["N", "2a", 0, 0.8292, 0.1498], ["N", "4b", 0.2366, 0.6735, 0.6159]], "relaxed_in": "r²SCAN", "starting_structure": "a calculated one from the Materials Project"}, "ground_state": {"method": "r²SCAN", "program": "our DFT code", "energy_above_hull_meV_per_atom": 0, "magnetic_order": "none"}, "notes_on_the_results": {"notes": ["VASP then ran HSE06 on two of the defect's structures and on the perfect cell, with the atoms held. Those are the states that were stable in r²SCAN or might become so, and the hybrid hasn't tested any other charge. The valence-band top is the perfect cell's highest level, moved by r²SCAN's step from its k-point to the true top, and the gap of 3.8 eV is HSE06's by our DFT code. These values leave out spin–orbit coupling, which hardly changes the ground state's gap.", "As the Fermi level rises through the gap, the defect's charge goes from 0 to −1. (0/−1) is shallow: no deeper state of its hole was found, and a hydrogen-like model with a calculated band mass of 1.3 free-electron masses binds it by roughly 0.12 eV. No positive state was found to be stable in the gap.", "Counting from the valence-band top, the study from r²SCAN's energies, in the same gap, has (0/−1) shallow, about 0.12 eV from the valence-band top by a hydrogen-like model.", "At a charge of −1, it has 4 N at 2.08 to 2.14 Å, where Zn had 4 N at 2.03 to 2.07 Å.", "In HSE06 some of the charge is in a band at a charge of 0, so that state is left out.", "These further numbers aren't settled. A state at a charge of 0 isn't counted, since some of the charge is in a band. If it is counted, then by HSE06's own states, at 0 and −1, (0/−1) lies 0.20 eV above the valence-band top. The energy of so spread a hole depends on the cell. At its one k-point, the perfect crystal's highest filled level lies 0.18 eV below the valence-band top, and the hole gains up to 0.17 eV by exchange with itself.", "A shallow level's depth isn't the hybrid's own, since the model takes its mass and permittivity from the study in r²SCAN. HSE06 often makes so wide a gap too narrow, by a few tenths of an eV or, in the widest, by over 2 eV, so levels may lie further from one edge or both than is given, and one just inside the true gap may be missed."]}, "run_times": {"this_property": ["Our DFT code, r²SCAN single point (16 atoms, 48 k-points): 11 s on 4 vCPUs (AMD EPYC).", "Our DFT code, HSE06 single point with band energies (16 atoms, 54 k-points, bands at 6 k-points): 1.8 min on 16 vCPUs (AMD EPYC).", "Our DFT code, r²SCAN single point with band energies (16 atoms, 108 k-points, bands at 4 k-points): 21 s on 4 vCPUs (AMD EPYC).", "Our DFT code, r²SCAN DFPT Γ-point phonons, permittivity and Born charges with their ground state (16 atoms, 48 k-points, further k-points of its own for the field's response): 45 s on 16 vCPUs (AMD EPYC).", "pydefect, finite-size charge corrections, 10 runs: 2 to 3 s each on 4 vCPUs, summing to 24 s.", "Its runs, timed or not, include those on the perfect crystal, and the semilocal search for the defect's structures."]}}